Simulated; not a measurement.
{"formula": "C7H14ClN10NdO6", "space_group": "P-1", "property": "effective masses", "method": {"name": "r²SCAN+rVV10 without spin–orbit coupling or phonons, as the bare bands' conductivity masses, averaged over each edge's carriers at 300 K", "program": "Our DFT code and BoltzTraP2 26.3.1"}, "notes": ["A carrier's mass is the harmonic mean over directions.", "The distance to the next band is the least at one k-point, among the states within 0.1 eV of the edge.", "A density-of-states mass gives the effective density of states at 300 K, and can lie under the conductivity mass where a band isn't parabolic.", "Real 4f levels, which are left out, can lie within the gap, and then take the place of a band edge.", "Values are capped at 50 mₑ. A heavier mass is only rough, and the interpolation's noise can make it far too light.", "Coordinates of k are in the reciprocal axes of the conventional cell.", "The remaining notes are on the crystal's structure and ground state.", "Nd is calculated as trivalent, with its 4f electrons held in the core, so their moment and levels are left out. Its PAW file is pslibrary's, regenerated with an added f projector that was set by agreement with VASP.", "The gap in r²SCAN+rVV10 is usually too narrow, but the 4f levels that are left out, above all Pr's and Tb's, can really lie inside a wide gap, and make the real one narrower still."], "caution": "Some of these results are doubtful; see the notes after them.", "values": {"electron_mass_mₑ": 15, "electron_masses_by_direction_mₑ": {"at 9° from [10−1]": 8.5, "at 3° from [110]": 19, "at 15° from [01−1]": 33}, "electron_mass_within_layers_mₑ": 18, "electron_density_of_states_mass_mₑ": 9.2, "effective_density_of_conduction_states_at_300_K_per_cm3": 7e+20, "conduction_bottom_at": "Γ", "distance_to_the_next_conduction_band_eV": 0.0, "hole_mass_mₑ": 26, "hole_masses_by_direction_mₑ": {"along [1−10]": 9.7, "at 6° from c": "over 50", "at 14° from [11−1]": "over 50"}, "hole_mass_within_layers_mₑ": 28, "hole_density_of_states_mass_mₑ": 14, "effective_density_of_valence_states_at_300_K_per_cm3": 1.3e+21, "valence_top_at": "zone-boundary point k = (0, 0.5, 0)", "distance_to_the_next_valence_band_eV": 0.02}, "structure": {"cell": {"a": 8.862, "b": 10.005, "c": 9.76, "alpha": 65.53, "beta": 71.71, "gamma": 85.7}, "sites": [["Nd", "2i", 0.1107, 0.0616, 0.1723], ["C", "2i", 0.0838, 0.7952, 0.5473], ["C", "2i", 0.1251, 0.7755, 0.0349], ["C", "2i", 0.1676, 0.6658, 0.6383], ["C", "2i", 0.2425, 0.6685, 0.0993], ["C", "2i", 0.2985, 0.0325, 0.588], ["C", "2i", 0.3255, 0.5613, 0.4443], ["C", "2i", 0.373, 0.5511, 0.9092], ["O", "2i", -0.0128, 0.8549, 0.626], ["O", "2i", 0.0762, 0.7643, 0.9325], ["O", "2i", 0.0851, 0.8703, 0.0907], ["O", "2i", 0.1222, 0.8346, 0.4005], ["O", "2i", 0.1629, 0.0695, 0.69], ["O", "2i", 0.2748, 0.1346, 0.8924], ["N", "2i", 0.1149, 0.4321, 0.6356], ["N", "2i", 0.19, 0.4206, 0.1313], ["N", "2i", 0.1807, 0.3612, 0.551], ["N", "2i", 0.2052, 0.559, 0.5712], ["N", "2i", 0.2401, 0.3437, 0.0503], ["N", "2i", 0.2726, 0.5523, 0.0453], ["N", "2i", 0.3107, 0.4358, 0.4312], ["N", "2i", 0.3542, 0.4189, 0.9115], ["N", "2i", 0.4419, 0.6683, 0.3542], ["N", "2i", 0.4697, 0.6647, 0.7911], ["H", "2i", 0.0942, 0.6103, 0.7609], ["H", "2i", 0.1506, 0.1773, 0.6327], ["H", "2i", 0.1925, 0.6179, 0.2276], ["H", "2i", 0.2238, 0.1088, 0.8299], ["H", "2i", 0.279, 0.7089, 0.6357], ["H", "2i", 0.2736, 0.0405, 0.4823], ["H", "2i", 0.3547, 0.7294, 0.0674], ["H", "2i", 0.3249, 0.9206, 0.6548], ["H", "2i", 0.3723, 0.0816, 0.8862], ["H", "2i", 0.4013, 0.1066, 0.5539], ["H", "2i", 0.4117, 0.7731, 0.3341], ["H", "2i", 0.4435, 0.3618, 0.2907], ["H", "2i", 0.4978, 0.7485, 0.8139], ["H", "2i", 0.4773, 0.3448, 0.7399], ["Cl", "2i", 0.4305, 0.043, 0.177]], "relaxed_in": "r²SCAN+rVV10", "starting_structure": "a measured one from the Crystallography Open Database"}, "ground_state": {"method": "r²SCAN+rVV10", "program": "our DFT code", "energy_above_hull_meV_per_atom": 209, "magnetic_order_without_4f_moments": "none"}, "notes_on_the_results": {"notes": ["Holes, whose edge lies at the zone-boundary point k = (0, 0.5, 0): 9.70 mₑ along [1−10], 90 at 6° from c and 330 at 14° from [11−1], with a harmonic mean of 25.6. Within the layers the mass runs from 16.7 mₑ at 9° from the normal to the ac plane to 90 at 9° from c, with a harmonic mean of 28.3, or 25.1 with the heavier counted as 50. Their density-of-states mass, with all bands and valleys, is 13.9 mₑ. At the edge's own wavevector, the next band lies 0.09 eV lower. Among the states within 0.1 eV of the edge, that vertical distance falls to about 0.02 eV.", "HSE06 puts the valence top at zone-boundary point k = (0.5, 0, 0), so the holes' masses may differ from these."], "on_the_method": {"known_error": "We have no test on bands as narrow as its electrons' and holes', whose masses depend strongly on the functional, and whose real carriers often hop as small polarons."}}, "run_times": {"this_property": ["Our DFT code, r²SCAN+rVV10 single point with band energies, 6 runs (78 atoms, 18 k-points): from 17 s (bands at 1 k-point) to 98 s (bands at 320 k-points) on 16 vCPUs (AMD EPYC), summing to 5.7 min.", "BoltzTraP2, band interpolation and Boltzmann transport (78 atoms, 8 bands, 292 irreducible k-points): 6 s on 4 vCPUs (AMD EPYC).", "Together these used 91 vCPU-minutes."]}}